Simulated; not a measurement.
{"material": "amorphous Si₆₁Sr₂₁Al₁₈ oxynitride with 50% N", "family": "silicate glasses and oxynitrides", "design": {"base": "Si", "second": "Sr", "second_percent": 21, "third": "Al", "third_percent": 18, "fourth": null, "fourth_percent": 0, "nitrogen": 50}, "nominal_atomic_percent": {"Al": 7.63, "N": 28.81, "O": 28.81, "Si": 25.85, "Sr": 8.9}, "method": "One cell of this glass, which learned potentials quenched from the melt and DFT then relaxed. One cell's values scatter about the glass's. Springs kept the hot anions from pairing. So fast a quench leaves more disorder than a real glass has, and the composition may really crystallise or unmix. VASP then calculated the cells in r²SCAN+rVV10 at one k-point, without spin. A cell counts as relaxed if no force is over 0.15 eV/Å. A learned potential proposes how the ions follow a strain or a field, and directions in which it slides are pinned. That can leave one cell's modulus a fifth too high. The moduli are Voigt's averages, an upper bound. Neighbours are counted within 1.32 times the cation's usual distance to its three nearest anions, and their means are over the cations. The mean bond length averages each kind of bond's median. The formation energy is from the elements' crystals and molecules, whose runs had their own cutoff and k-meshes, with no correction. The electrons' responses are plain r²SCAN's. The spectrum is of independent electrons on a finer mesh, with the empty bands raised by HSE06's shift. Tauc's line is fitted where α is 30,000 to 200,000 per cm, and no gap is given where it ends well below the cells' lowest transitions. The index is at 633 nm, from ε∞ in a finite field, with that spectrum's dispersion.", "check_against_measurements": {"summary": "Against measurements on dense films and bulk glasses of oxides and oxynitrides, this method's mean error, and its root-mean-square error in a change, were: density 1% low and 5% (45 cases); Young's modulus 18% low and 21% (29 cases); index 1% high and 3% (34 cases); dielectric constant κ 3% low and 37% (76 cases); Tauc gap 13% low and 23% (31 cases, and 1 with no value). Over amorphous materials of all sorts, they were 1% high and 2% for 50 bond lengths, and 1% high and 13% for 53 coordination numbers. No formation energy or thermal conductivity was compared.", "properties": {"density": {"bar": "met", "least_change_taken_as_resolved": "12%"}, "Young's modulus": {"bar": "missed, with an error in a change of 21% (23% among films), against a bar of 11% and 64% for predicting no change", "least_change_taken_as_resolved": "26%"}, "refractive index": {"bar": "missed, with an error in a change of 4.1% among films, against a bar of 3.5% and 19% for predicting no change", "least_change_taken_as_resolved": "7%"}, "dielectric constant κ": {"bar": "missed, with an error in a change of 37% (45% among films), against a bar of 15% and 90% for predicting no change", "least_change_taken_as_resolved": "45%"}, "Tauc gap": {"bar": "missed, with an error in a change of 23%, against a bar of 9% and 39% for predicting no change", "least_change_taken_as_resolved": "26%"}, "mean bond length": {"bar": "missed, with an error in a change of 2.7% among films, against a bar of 2% and 22% for predicting no change", "least_change_taken_as_resolved": "4%"}, "mean coordination number": {"bar": "missed, with an error in a change of 13% (15% among films), against a bar of 10% and 69% for predicting no change", "least_change_taken_as_resolved": "17%"}}}, "atoms_in_the_cell": {"Al": 8, "N": 30, "O": 30, "Si": 27, "Sr": 9}, "density_g_per_cm3": 3.093, "youngs_modulus_gpa": 99.835, "mean_coordination": 4.591, "mean_bond_length_angstrom": 2.019, "formation_energy_ev_per_atom": -2.147, "static_dielectric_constant": 9.009, "refractive_index": 1.76, "tauc_gap_ev": 4.919, "bulk_modulus_gpa": 74.994, "shear_modulus_gpa": 39.055, "electronic_dielectric_constant": 3.027, "hse06_gap_between_levels_at_gamma_ev": 4.196, "failures": [], "structure_from_the_learned_potential": {"cubic_cell_side_angstrom": 11.276, "positions_angstrom": {"Al": [[6.836, 10.267, 4.662], [3.99, 7.11, 4.299], [2.531, 6.574, 6.487], [4.909, 6.273, 7.44], [0.489, 1.719, 8.331], [5.114, 0.08, 7.467], [9.567, 1.674, 9.917], [10.732, 3.2, 3.529]], "N": [[5.323, 1.651, 8.478], [9.216, 4.714, 6.921], [7.546, 2.941, 2.364], [4.642, 9.128, 0.872], [9.554, 8.055, 6.763], [7.262, 9.75, 0.108], [11.226, 3.517, 1.793], [8.632, 1.957, 6.38], [8.134, 0.689, 1.512], [8.005, 0.684, 9.647], [11.185, 0.768, 9.818], [5.999, 2.882, 6.006], [7.663, 0.777, 4.394], [7.977, 9.202, 8.771], [6.855, 7.199, 0.915], [6.609, 9.989, 2.821], [11.158, 8.705, 5.0], [7.364, 3.206, 8.565], [3.618, 10.906, 6.407], [3.977, 10.265, 3.481], [9.053, 2.798, 0.0], [9.944, 1.504, 3.627], [1.974, 5.634, 0.986], [9.185, 4.278, 4.022], [6.234, 2.403, 11.077], [2.55, 2.222, 5.55], [1.651, 10.929, 4.593], [0.078, 3.534, 5.236], [6.731, 5.565, 3.277], [2.767, 8.333, 5.153]], "O": [[5.319, 9.837, 8.337], [1.155, 9.587, 10.397], [10.877, 4.922, 11.076], [9.928, 10.942, 5.824], [1.249, 0.481, 7.29], [8.815, 5.086, 1.451], [2.149, 0.474, 1.802], [4.722, 5.771, 1.269], [5.173, 4.642, 8.071], [4.555, 6.252, 5.708], [9.799, 7.218, 9.437], [6.33, 7.322, 7.556], [10.749, 9.558, 8.431], [8.216, 9.183, 4.906], [5.111, 7.724, 3.068], [1.708, 3.218, 10.883], [1.568, 9.302, 2.774], [6.45, 0.108, 6.299], [1.172, 3.225, 7.739], [3.552, 3.58, 2.142], [10.619, 6.131, 5.147], [5.482, 9.174, 5.305], [3.415, 7.033, 7.937], [3.22, 5.869, 3.392], [9.279, 9.619, 2.031], [2.29, 4.902, 6.083], [9.725, 10.058, 10.668], [10.05, 2.672, 8.512], [5.789, 7.889, 9.922], [0.911, 7.106, 7.08]], "Si": [[1.359, 9.217, 4.441], [8.295, 1.533, 2.993], [5.963, 6.511, 2.138], [7.027, 1.596, 5.809], [9.653, 9.37, 5.579], [5.827, 3.166, 7.654], [9.332, 1.011, 5.154], [7.995, 4.537, 2.879], [3.288, 5.148, 1.91], [7.597, 2.197, 0.772], [7.839, 10.268, 1.685], [11.132, 10.36, 9.824], [9.5, 8.421, 8.431], [3.983, 9.767, 5.178], [8.778, 3.215, 7.545], [6.059, 8.509, 0.161], [10.963, 7.377, 6.061], [2.242, 0.644, 5.96], [10.033, 4.61, 5.445], [1.533, 3.433, 6.128], [8.156, 10.335, 10.078], [2.422, 10.814, 3.028], [6.707, 1.828, 9.533], [5.093, 9.416, 2.461], [6.359, 8.619, 8.553], [1.049, 4.285, 0.592], [9.907, 4.015, 0.798]], "Sr": [[9.298, 7.59, 0.635], [3.558, 1.964, 0.403], [2.383, 8.116, 0.664], [6.394, 5.087, 10.492], [2.253, 9.296, 8.101], [4.246, 3.775, 4.509], [10.907, 0.311, 1.499], [11.15, 5.193, 8.7], [7.557, 6.698, 5.465]]}}, "structure_relaxed_by_dft": {"cubic_cell_side_angstrom": 11.266, "positions_angstrom": {"Al": [[6.823, 10.253, 4.665], [3.985, 7.102, 4.289], [2.544, 6.561, 6.476], [4.903, 6.261, 7.446], [0.486, 1.725, 8.326], [5.102, 0.07, 7.462], [9.558, 1.678, 9.91], [10.725, 3.203, 3.531]], "N": [[5.316, 1.64, 8.464], [9.207, 4.726, 6.924], [7.539, 2.934, 2.373], [4.641, 9.108, 0.863], [9.556, 8.044, 6.758], [7.254, 9.745, 0.106], [11.206, 3.53, 1.794], [8.623, 1.961, 6.378], [8.137, 0.69, 1.509], [8.004, 0.684, 9.628], [11.18, 0.778, 9.813], [5.996, 2.883, 5.994], [7.661, 0.776, 4.39], [7.977, 9.19, 8.756], [6.868, 7.192, 0.93], [6.597, 9.997, 2.819], [11.142, 8.687, 4.974], [7.351, 3.202, 8.548], [3.607, 10.891, 6.399], [3.97, 10.258, 3.476], [9.032, 2.804, 11.261], [9.936, 1.509, 3.621], [1.968, 5.633, 0.971], [9.184, 4.29, 4.02], [6.225, 2.396, 11.064], [2.55, 2.218, 5.542], [1.639, 10.923, 4.588], [0.066, 3.51, 5.246], [6.706, 5.554, 3.293], [2.76, 8.325, 5.143]], "O": [[5.318, 9.818, 8.336], [1.157, 9.594, 10.401], [10.848, 4.933, 11.07], [9.929, 10.932, 5.817], [1.236, 0.482, 7.284], [8.782, 5.074, 1.459], [2.145, 0.501, 1.804], [4.722, 5.767, 1.256], [5.158, 4.63, 8.066], [4.515, 6.246, 5.715], [9.811, 7.204, 9.434], [6.33, 7.304, 7.536], [10.749, 9.548, 8.425], [8.203, 9.172, 4.912], [5.108, 7.72, 3.067], [1.686, 3.229, 10.853], [1.552, 9.309, 2.754], [6.432, 0.1, 6.283], [1.182, 3.222, 7.737], [3.538, 3.572, 2.122], [10.636, 6.116, 5.148], [5.474, 9.153, 5.3], [3.411, 7.028, 7.942], [3.218, 5.867, 3.374], [9.272, 9.609, 2.043], [2.273, 4.898, 6.069], [9.718, 10.057, 10.659], [10.043, 2.677, 8.508], [5.811, 7.857, 9.911], [0.93, 7.119, 7.076]], "Si": [[1.354, 9.211, 4.429], [8.293, 1.528, 2.992], [5.959, 6.502, 2.139], [7.022, 1.59, 5.805], [9.648, 9.358, 5.573], [5.811, 3.156, 7.643], [9.334, 1.021, 5.154], [7.975, 4.527, 2.892], [3.284, 5.145, 1.891], [7.583, 2.2, 0.777], [7.829, 10.259, 1.683], [11.122, 10.363, 9.813], [9.498, 8.409, 8.425], [3.976, 9.752, 5.172], [8.769, 3.222, 7.542], [6.065, 8.489, 0.161], [10.965, 7.37, 6.055], [2.236, 0.642, 5.954], [10.026, 4.604, 5.45], [1.53, 3.423, 6.123], [8.149, 10.325, 10.064], [2.42, 10.82, 3.027], [6.702, 1.822, 9.519], [5.087, 9.408, 2.451], [6.364, 8.6, 8.542], [1.032, 4.287, 0.592], [9.883, 4.014, 0.799]], "Sr": [[9.329, 7.565, 0.657], [3.546, 1.962, 0.366], [2.374, 8.104, 0.659], [6.391, 5.087, 10.486], [2.265, 9.28, 8.103], [4.227, 3.766, 4.497], [10.898, 0.292, 1.502], [11.176, 5.185, 8.702], [7.563, 6.694, 5.464]]}}, "run_times": ["melt and quench on the learned potential PET-MAD-S 1.6 (with VASP's single points, to correct its pressure), 6 runs (97 to 104 atoms): 7,585 to 8,582 s each on 4 vCPUs (AMD EPYC).", "r²SCAN+rVV10 relaxation in VASP, 6 runs (97 to 104 atoms): 243 to 421 s each on 16 vCPUs (AMD EPYC, Intel Xeon).", "r²SCAN response to a field in VASP, 4 runs (97 to 104 atoms): 1,049 to 1,570 s each on 16 vCPUs (AMD EPYC, Intel Xeon).", "r²SCAN+rVV10 force constants in VASP, 4 runs (97 to 104 atoms): 367 to 631 s each on 16 vCPUs (AMD EPYC, Intel Xeon).", "r²SCAN+rVV10 elastic constants in VASP, 6 runs (97 to 104 atoms): 564 to 1,156 s each on 16 vCPUs (AMD EPYC, Intel Xeon).", "HSE06 levels in VASP, 4 runs (97 to 104 atoms): 168 to 222 s each on 16 vCPUs (AMD EPYC).", "r²SCAN optical spectrum in VASP, 4 runs (97 to 104 atoms): 335 to 872 s each on 16 vCPUs (AMD EPYC, Intel Xeon)."]}